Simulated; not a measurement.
{"formula": "YScAl2", "space_group": "P4/mmm", "property": "surface energy and work function", "of": {"face": "(0 0 1)", "terminations": ["Al, with Sc at 1.56 Å beneath it as cut", "Y, with Al at 1.91 Å beneath it as cut"]}, "method": {"name": "r²SCAN on a slab", "program": "dft", "known_error": "In our r²SCAN tests, work functions were 0.2 eV too low on average and up to 0.7 (37 faces of 16 crystals), and five elements' mean surface energies within 21% of measurement; compounds' are untested."}, "notes": ["The surface stress is rough: in our test on one face of a metal, it went from 0.8 to 1.9 N/m with the mesh and the thickness.", "The cut breaks 32.7 Y–Al (3.12 Å) and 8.2 Y–Sc (3.47 Å) bonds per nm², for the two new faces together.", "The slab's two sides differ, so its energy and stress are their means, and any pair of numbers is in the order of the terminations.", "The slab is bare and stoichiometric. A learned potential (PET-OMat) chose its cut and starting positions, from which r²SCAN relaxed it, with its middle held. A reconstruction may have been missed, and no other thickness was tried."], "values": {"mean_surface_energy_J_per_m2": 1.42, "work_function_eV": [4.01, 3.5], "mean_tensile_surface_stress_averaged_over_directions_N_per_m": 1.2, "outer_atoms_move_out_from_slab_middle_A": [{"Al": -0.09}, {"Y": -0.05}]}, "structure": {"cell": {"a": 3.496, "c": 6.95}, "sites": [["Y", "1a", 0, 0, 0], ["Sc", "1b", 0, 0, 0.5], ["Al", "2h", 0.5, 0.5, 0.2749]], "relaxed_in": "r²SCAN", "starting_structure": "a calculated one from the Alexandria database", "slab": {"atoms": 8, "thickness_A": 13.9, "surface_cell": {"a": 3.5, "b": 3.5, "gamma": 90.0}}}, "ground_state": {"method": "r²SCAN", "program": "dft", "energy_above_hull_meV_per_atom": 35, "magnetic_order": "none"}, "run_times": {"this_property": ["The learned potential PET-OMat, first guess at the structure, which DFT may not use (4 atoms): 13 s on 4 vCPUs (AMD EPYC).", "The learned potential PET-OMat, screening and relaxations of candidate slabs, 3 runs (at most 112 atoms): from 17 s (1 face) to 2.8 min (14 faces) on 16 vCPUs, summing to 3.8 min.", "r²SCAN relaxation in a fixed cell, 3 runs (cell with vacuum): from 25 s (16 atoms, 66 k-points, 4 steps) to 93 s (48 atoms, 24 k-points, 6 steps) on 16 vCPUs (Intel Xeon), summing to 2.7 min.", "r²SCAN relaxation in a fixed cell (8 atoms, 121 k-points, cell with vacuum, 4 steps): 23 s on 4 vCPUs (Intel Xeon).", "r²SCAN single point, 4 runs: from 21 s (8 atoms, 1,296 k-points) to 1.7 min (48 atoms, 48 k-points, cell with vacuum) on 16 vCPUs (Intel Xeon), summing to 3.5 min.", "r²SCAN single point, 4 runs: from 14 s (4 atoms, 2,560 k-points) to 35 s (8 atoms, 1,216 k-points) on 4 vCPUs (Intel Xeon), summing to 1.7 min.", "Together these used 2.8 vCPU-hours.", "These runs were for 4 cuts of its faces together."]}}